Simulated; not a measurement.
{"formula": "ZrPdZn2", "space_group": "Pmmn", "property": "Bader charges", "method": {"name": "r²SCAN, with Bader's analysis of the density", "program": "our DFT code", "known_error": "In our tests on over 100 crystals, our DFT code's and VASP's mean charges of an element differed by 0.01 e in the median, and by about 0.3 e at most, in perchlorates, where our DFT code's match a calculation with all the electrons."}, "notes": ["A Bader charge is not an oxidation state: in a salt it's usually smaller, and in an alloy it also counts how the atoms share the space.", "Our own script averages the atoms' charges, and gives any maximum of the density on a bond between two like atoms of a non-metal or metalloid to those atoms.", "Electrons between the atoms, as in an electride, count as an atom's unless the density has a maximum there."], "values": {"mean_charges_e": {"Zr": 1.51, "Pd": -1.01, "Zn": -0.25}, "mean_basin_volumes_Å3": {"Zr": 14.2, "Pd": 19.7, "Zn": 14.9}}, "structure": {"origin_choice": 2, "cell": {"a": 4.527, "b": 6.186, "c": 4.542}, "sites": [["Zr", "2a", 0.25, 0.25, 0.1716], ["Pd", "2b", 0.25, 0.75, 0.1942], ["Zn", "4e", 0.25, 0.5088, 0.6758]], "relaxed_in": "r²SCAN", "starting_structure": "a calculated one from the Alexandria database"}, "ground_state": {"method": "r²SCAN", "program": "our DFT code", "energy_above_hull_meV_per_atom": 40, "magnetic_order": "none"}, "run_times": {"this_property": ["Our DFT code, r²SCAN single point with Bader charges (8 atoms, 672 k-points): 31 s on 4 vCPUs (AMD EPYC)."]}}